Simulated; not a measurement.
{"formula": "CsUCl6", "space_group": "R-3m", "property": "refractive index and optical absorption", "method": {"name": "r²SCAN+U by independent particles, moved to HSE06's gap, without excitons, local fields, phonons or spin–orbit coupling", "program": "dft", "known_error": "We have no test on magnets, and in our tests on 54 other crystals with direct gaps over 1.2 eV, it missed the refractive index measured below the gap by 3% on average."}, "notes": ["In a magnet one shift for all transitions is crude, and those within an ion's own shell, which colour many such crystals, are missing. With uranium, spin–orbit coupling could lower the edge by anything from almost nothing to about 1.2 eV, and no value from this spectrum is corrected for that. If p, d or f levels of uranium form a band edge, spin–orbit coupling mixes them, which can brighten a weak or forbidden transition, though not one that parity forbids, and can shrink the spread between polarisations. r²SCAN+U misplaces the f levels of uranium, so the transitions from or to them are unreliable.", "Spin–orbit coupling, which is left out, splits a partly filled f shell, and may change the gap and this spectrum markedly.", "The onsets share the error of HSE06's gap. We have no test on such magnets, and in our tests on four magnetic dioxides of actinides HSE06 missed the measured gap by 0.3 eV on average.", "The remaining notes are on the crystal's structure and ground state.", "The ground state's moments on uranium are the spins alone, without the orbital moments that spin–orbit coupling brings. The real moments on uranium, and their order, may be quite different, or they may vanish.", "In our tests on UO₂, CeO₂ and CeF₃, the gap in r²SCAN+U was about 1 to 3 eV too narrow (against the measured gaps in Chen and Kaltsoyannis, J. Phys. Chem. C 126, 11426, 2022; Lukens et al., Chemical Science, 2023; and Itoh et al., Journal of Luminescence, 2009).", "With spin–orbit coupling a gap in r²SCAN+U is usually too narrow, so it needn't be nearer the real one than the gap without.", "r²SCAN+U can choose the wrong magnetic order, or give one to a crystal that really has none."], "caution": "Some of these results are doubtful; see the notes after them.", "values": {"refractive_index_at_long_wavelengths": 1.72, "electronic_permittivity": 2.97, "refractive_index_at_589_nm": 1.77, "birefringence_at_long_wavelengths": 0.002, "birefringence_at_589_nm": 0.003, "abbe_number": 21, "onset_of_direct_absorption_at_1_per_μm_eV": 3.91, "onset_above_band_gap_eV": 0.21, "onset_of_direct_absorption_at_10_per_μm_eV": 4.26, "direct_absorption_at_589_nm_per_μm": 0, "efficiency_of_an_ideal_solar_cell_0.5_μm_thick_by_direct_absorption_percent": 0.1}, "structure": {"cell": {"a": 7.138, "c": 19.607}, "sites": [["Cs", "3a", 0, 0, 0], ["U", "3b", 0, 0, 0.5], ["Cl", "18h", 0.1664, 0.8336, 0.4248]], "relaxed_in": "r²SCAN+U (U = 1 eV on uranium)", "starting_structure": "a calculated one from the Open Quantum Materials Database"}, "ground_state": {"method": "r²SCAN+U", "program": "dft", "energy_above_hull_meV_per_atom": 22, "magnetic_order": "antiferromagnetic"}, "notes_on_the_results": {"notes": ["Every transition is moved up by 1.25 eV, which makes the least direct gap 3.71 eV, as in HSE06. That is also its band gap, to within 0.02 eV.", "The transition across r²SCAN+U's least direct gap is forbidden or nearly so: its Kane energy 2|p|²/m is under 0.01 eV. The first transition at that point whose mean Kane energy is 1 eV or more lies 2.47 eV higher.", "Some polarisation reaches 1 per μm at 3.88 eV, and at 3.99 eV all of them do, a spread of 0.11 eV. By axis, it is first reached at 3.89 eV across c and 3.99 eV along c.", "Up to 11 eV, the mean ε₂, smoothed by 0.1 eV, has 5 peaks, of which the lowest in energy and the most prominent are 2.2 at 4.5 eV, 2.6 at 6.3 eV, 2.8 at 8.4 eV and 2.3 at 10.6 eV.", "The order of its spins splits polarisations that the given structure makes alike, so the spread of the onsets is unsure, and the birefringence may owe something to that order.", "The remaining notes are on the crystal's structure and ground state.", "The crystal lies 22 meV per atom above another structure of this formula, one from Alexandria in space group R-3m too but with its atoms arranged differently.", "The spins lie 7.1 Å or more apart and hardly couple, so they would be paramagnetic at all but the lowest temperatures."]}, "run_times": {"this_property": ["HSE06 single point with band energies (16 atoms, 15 k-points, bands at 7 k-points, spin-polarised): 11 min on 16 vCPUs (Intel Xeon).", "HSE06 single point with band energies (16 atoms, 15 k-points, bands at 7 k-points, spin-polarised): 5.6 min on 32 vCPUs (Intel Xeon).", "PBEsol+U single point, 2 runs (16 atoms, 4 k-points, spin-polarised): 11 s each on 4 vCPUs (Intel Xeon).", "PBEsol+U search for the lowest filling of the orbitals (16 atoms, 4 k-points, spin-polarised, light settings): 39 s on 4 vCPUs (Intel Xeon).", "r²SCAN+U single point with independent-particle optics, 2 runs (16 atoms, 100 k-points, spin-polarised): 21 s (1 k-point for the optics, 57 empty bands) and 36 min (122 empty bands, k·p interpolation between the k-points) on 16 vCPUs.", "Together these used 16 vCPU-hours."]}}